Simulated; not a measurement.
{"formula": "Sr2AtO6H", "space_group": "P1", "property": "electric field gradients and quadrupole couplings", "method": {"name": "r²SCAN", "program": "dft", "known_error": "In our tests on 74 crystals, 83 quadrupole couplings of various elements lay typically 10% from the measured ones, and within 25% four times in five, though small ones can be far off."}, "notes": ["The gradients are for atoms at rest. Vzz is the tensor's principal value of largest size. A coupling is the size of eQVzz/h, for the isotope's tabulated quadrupole moment Q (Stone, IAEA, INDC(NDS)-0833, 2021). A site's number counts its element's sites in the structure's order.", "Spin–orbit coupling is left out, which can move the gradients at and beside At. In our tests it moved some heavy elements' by next to nothing, and Bi's in Bi₂Se₃ by over half.", "We haven't compared a gradient at At with measurement, so the known error doesn't cover it.", "Our tests had no ²H. Where water or a CH₃, NH₃ or NH₄ group turns, a measured coupling is an average, and can be far smaller.", "The remaining notes are on the crystal's structure and ground state.", "Nearly all the compounds of At from which the hull is built are copies of like elements' compounds, so a missing competing phase is likelier than usual.", "Spin–orbit coupling, left out unless a result names it, is strong in At. In our r²SCAN tests it raised four astatides' formation energies by 0.2 eV per At atom, lowered KAtF₄'s by as much, and narrowed the astatides' gaps by up to 0.9 eV.", "The gap in r²SCAN is typically 20 to 30% too narrow, by our tests."], "caution": "Some of these results are doubtful; see the notes after them.", "structure": {"cell": {"a": 5.327, "b": 5.913, "c": 5.922, "alpha": 94.65, "beta": 114.7, "gamma": 116.71}, "sites": [["Sr", "1a", 0, 0, 0], ["Sr", "1a", 0.0453, 0.5734, 0.4699], ["At", "1a", 0.5291, 0.294, 0.7287], ["O", "1a", 0.0577, 0.1368, 0.4746], ["O", "1a", 0.4419, 1.0123, 0.3974], ["O", "1a", 0.4245, 0.9913, 0.8678], ["O", "1a", 0.6151, 0.5834, 0.5695], ["O", "1a", 0.6179, 0.5345, 0.0345], ["O", "1a", 0.9818, 0.3954, 0.8818], ["H", "1a", 0.6369, 1.0143, 0.4232]], "relaxed_in": "r²SCAN", "starting_structure": "a guess, made by putting other elements into another crystal's structure, with its cell estimated from like compounds, by learned potentials and a fit to DFT's volumes"}, "values": {"sites": {"Sr1": {"Vzz_1e21_V_per_m2": -3.59, "asymmetry": 0.2, "isotope": "87Sr", "quadrupole_coupling_size_MHz": 26.5, "highest_NQR_line_MHz": 4.4}, "Sr2": {"Vzz_1e21_V_per_m2": -2.31, "asymmetry": 0.97, "isotope": "87Sr", "quadrupole_coupling_size_MHz": 17.0, "highest_NQR_line_MHz": 2.61}, "At": {"Vzz_1e21_V_per_m2": 21.1, "asymmetry": 0.43}, "O1": {"Vzz_1e21_V_per_m2": 16.0, "asymmetry": 0.04, "Vzz_axis": "towards a neighbouring At", "isotope": "17O", "quadrupole_coupling_size_MHz": 9.91, "highest_NQR_line_MHz": 2.97}, "O2": {"Vzz_1e21_V_per_m2": 10.3, "asymmetry": 0.81, "Vzz_axis": "at 18° to the line to its nearest atom, an H", "isotope": "17O", "quadrupole_coupling_size_MHz": 6.39, "highest_NQR_line_MHz": 1.75}, "O3": {"Vzz_1e21_V_per_m2": 14.4, "asymmetry": 0.11, "Vzz_axis": "towards a neighbouring At", "isotope": "17O", "quadrupole_coupling_size_MHz": 8.92, "highest_NQR_line_MHz": 2.67}, "O4": {"Vzz_1e21_V_per_m2": 14.4, "asymmetry": 0.14, "Vzz_axis": "towards a neighbouring At", "isotope": "17O", "quadrupole_coupling_size_MHz": 8.88, "highest_NQR_line_MHz": 2.65}, "O5": {"Vzz_1e21_V_per_m2": 14.2, "asymmetry": 0.05, "Vzz_axis": "towards a neighbouring At", "isotope": "17O", "quadrupole_coupling_size_MHz": 8.8, "highest_NQR_line_MHz": 2.64}, "O6": {"Vzz_1e21_V_per_m2": 15.9, "asymmetry": 0.11, "Vzz_axis": "towards a neighbouring At", "isotope": "17O", "quadrupole_coupling_size_MHz": 9.87, "highest_NQR_line_MHz": 2.95}, "H": {"Vzz_1e21_V_per_m2": 3.61, "asymmetry": 0.04, "isotope": "2H", "quadrupole_coupling_size_MHz": 0.249, "highest_NQR_line_MHz": 0.189}}}, "ground_state": {"method": "r²SCAN", "program": "dft", "energy_above_hull_meV_per_atom": 58, "magnetic_order": "none"}, "notes_on_the_results": {"notes": ["By Löwdin's projections, O1's p orbital along the axis of Vzz holds 1.37 electrons, and the two across it 1.80 each on average; O3's p orbital along the axis of Vzz holds 1.39 electrons, and the two across it 1.79 each on average; O6's p orbital along the axis of Vzz holds 1.36 electrons, and the two across it 1.80 each on average. These counts move charge from anions to cations, so they compare only between sites with like neighbours, and to about 0.03 electron. In our tests such counts followed large changes of a gradient, but not always those of about 10%.", "Where the asymmetry is near 1, Vzz's sign and axis say little."]}, "run_times": {"this_property": ["r²SCAN single point with electric field gradients (10 atoms, 288 k-points): 12 s on 16 vCPUs (Intel Xeon).", "r²SCAN single point (10 atoms, 288 k-points): 29 s on 16 vCPUs (Intel Xeon).", "Together these used 11 vCPU-minutes."]}}